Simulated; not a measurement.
{"series": "Responses to fields and strains: GaN with 3n Mg on cation sites and n anion vacancies, in a cell of 48 formula units, stress-free", "what_changes": "the number n", "about": "These values are gathered from the members' own records, and the series may have further members that aren't given here. A pair of members is compared in the methods that have both. The methods disagree on it if two put it in opposite orders, each by more than any stated margin, and it's otherwise too close to tell if one is within that margin. Signs are counted likewise. A percentage is null where the mean size is within the margin. Agreement between methods doesn't show that they're right.", "quantities": [{"quantity": "the wurtzite phase's static permittivity along c", "methods_and_checks": ["DFT, for one domain at 0 K, from structures that the learned potential PET-MAD proposed. Each functional has its own relaxations. Against measurements, the static permittivity of stress-free cells in r²SCAN+rVV10 had errors of +0 to +1% (2 values) in GaN."], "members": [{"member": "n = 0 (Ga48N48)", "r²SCAN+rVV10": 10.54, "r²SCAN": 10.63, "PBEsol": 11.19, "LDA": 10.7, "HSE06": 10.28}, {"member": "n = 1 (Ga45Mg3N47)", "r²SCAN+rVV10": 10.79, "r²SCAN": 10.82, "PBEsol": 11.54, "LDA": 11.06, "HSE06": 10.32}, {"member": "n = 2 (Ga42Mg6N46)", "note": "Its own record lists a doubt. In PBEsol and LDA the wurtzite phase's gap is under 0.6 eV, where a functional's error in the gap can weigh heavily on the responses.", "r²SCAN+rVV10": 11.1, "r²SCAN": 11.08, "PBEsol": 12.09, "LDA": 11.56, "HSE06": 10.49}, {"member": "n = 3 (Ga39Mg9N45)", "r²SCAN+rVV10": 10.68, "r²SCAN": 10.64, "PBEsol": 11.67, "LDA": 11.16, "HSE06": 10.02}], "agreement": {"margin": 0.05, "all methods": {"on_each_member's_sign": {"agree": 4, "disagree": 0}, "on_each_pair's_order": {"agree": 3, "disagree": 2, "too_close_to_tell": 1}}, "r²SCAN against r²SCAN+rVV10": {"on_each_member's_sign": {"agree": 4, "disagree": 0}, "on_each_pair's_order": {"agree": 5, "disagree": 0, "too_close_to_tell": 1}, "mean_difference": 0.015, "mean_absolute_difference_as_percent_of_the_mean_size": 0.4, "mean_absolute_difference_in_changes_between_members_as_percent_of_their_mean_size": 24.6}, "PBEsol against r²SCAN+rVV10": {"on_each_member's_sign": {"agree": 4, "disagree": 0}, "on_each_pair's_order": {"agree": 5, "disagree": 1}, "mean_difference": 0.845, "mean_absolute_difference_as_percent_of_the_mean_size": 7.8, "mean_absolute_difference_in_changes_between_members_as_percent_of_their_mean_size": 70.4}, "LDA against r²SCAN+rVV10": {"on_each_member's_sign": {"agree": 4, "disagree": 0}, "on_each_pair's_order": {"agree": 5, "disagree": 1}, "mean_difference": 0.343, "mean_absolute_difference_as_percent_of_the_mean_size": 3.2, "mean_absolute_difference_in_changes_between_members_as_percent_of_their_mean_size": 64.2}, "HSE06 against r²SCAN+rVV10": {"on_each_member's_sign": {"agree": 4, "disagree": 0}, "on_each_pair's_order": {"agree": 4, "disagree": 1, "too_close_to_tell": 1}, "mean_difference": -0.5, "mean_absolute_difference_as_percent_of_the_mean_size": 4.6, "mean_absolute_difference_in_changes_between_members_as_percent_of_their_mean_size": 74.9}}}, {"quantity": "the wurtzite phase's e33, in C/m²", "methods_and_checks": ["DFT, for one domain at 0 K, from structures that the learned potential PET-MAD proposed. Each functional has its own relaxations. This quantity wasn't checked against measurements in GaN."], "members": [{"member": "n = 0 (Ga48N48)", "r²SCAN+rVV10": 0.79, "r²SCAN": 0.73, "PBEsol": 0.75, "LDA": 0.81, "HSE06": 0.77}, {"member": "n = 1 (Ga45Mg3N47)", "r²SCAN+rVV10": 0.86, "r²SCAN": 0.8, "PBEsol": 0.82, "LDA": 0.88, "HSE06": 0.84}, {"member": "n = 2 (Ga42Mg6N46)", "note": "Its own record lists a doubt. In PBEsol and LDA the wurtzite phase's gap is under 0.6 eV, where a functional's error in the gap can weigh heavily on the responses.", "r²SCAN+rVV10": 1.04, "r²SCAN": 0.98, "PBEsol": 0.99, "LDA": 1.05, "HSE06": 1.0}, {"member": "n = 3 (Ga39Mg9N45)", "r²SCAN+rVV10": 0.94, "r²SCAN": 0.89, "PBEsol": 0.92, "LDA": 0.97, "HSE06": 0.9}], "agreement": {"margin": 0.015, "all methods": {"on_each_member's_sign": {"agree": 4, "disagree": 0}, "on_each_pair's_order": {"agree": 6, "disagree": 0}}, "r²SCAN against r²SCAN+rVV10": {"on_each_member's_sign": {"agree": 4, "disagree": 0}, "on_each_pair's_order": {"agree": 6, "disagree": 0}, "mean_difference": -0.0575, "mean_absolute_difference_as_percent_of_the_mean_size": 6.3, "mean_absolute_difference_in_changes_between_members_as_percent_of_their_mean_size": 3.6}, "PBEsol against r²SCAN+rVV10": {"on_each_member's_sign": {"agree": 4, "disagree": 0}, "on_each_pair's_order": {"agree": 6, "disagree": 0}, "mean_difference": -0.0375, "mean_absolute_difference_as_percent_of_the_mean_size": 4.1, "mean_absolute_difference_in_changes_between_members_as_percent_of_their_mean_size": 10.8}, "LDA against r²SCAN+rVV10": {"on_each_member's_sign": {"agree": 4, "disagree": 0}, "on_each_pair's_order": {"agree": 6, "disagree": 0}, "mean_difference": 0.02, "mean_absolute_difference_as_percent_of_the_mean_size": 2.2, "mean_absolute_difference_in_changes_between_members_as_percent_of_their_mean_size": 7.2}, "HSE06 against r²SCAN+rVV10": {"on_each_member's_sign": {"agree": 4, "disagree": 0}, "on_each_pair's_order": {"agree": 6, "disagree": 0}, "mean_difference": -0.03, "mean_absolute_difference_as_percent_of_the_mean_size": 3.3, "mean_absolute_difference_in_changes_between_members_as_percent_of_their_mean_size": 9.6}}}, {"quantity": "the wurtzite phase's d33 with its plane clamped, in pm/V", "methods_and_checks": ["DFT, for one domain at 0 K, from structures that the learned potential PET-MAD proposed. Each functional has its own relaxations. This quantity wasn't checked against measurements in GaN."], "members": [{"member": "n = 0 (Ga48N48)", "r²SCAN+rVV10": 1.96, "r²SCAN": 1.82, "PBEsol": 1.96, "LDA": 1.98, "HSE06": 1.92}, {"member": "n = 1 (Ga45Mg3N47)", "r²SCAN+rVV10": 2.36, "r²SCAN": 2.22, "PBEsol": 2.38, "LDA": 2.39, "HSE06": 2.29}, {"member": "n = 2 (Ga42Mg6N46)", "note": "Its own record lists a doubt. In PBEsol and LDA the wurtzite phase's gap is under 0.6 eV, where a functional's error in the gap can weigh heavily on the responses.", "r²SCAN+rVV10": 3.25, "r²SCAN": 3.07, "PBEsol": 3.29, "LDA": 3.25, "HSE06": 3.11}, {"member": "n = 3 (Ga39Mg9N45)", "r²SCAN+rVV10": 3.19, "r²SCAN": 3.01, "PBEsol": 3.29, "LDA": 3.25, "HSE06": 3.03}], "agreement": {"margin": 0.05, "all methods": {"on_each_member's_sign": {"agree": 4, "disagree": 0}, "on_each_pair's_order": {"agree": 5, "disagree": 0, "too_close_to_tell": 1}}, "r²SCAN against r²SCAN+rVV10": {"on_each_member's_sign": {"agree": 4, "disagree": 0}, "on_each_pair's_order": {"agree": 6, "disagree": 0}, "mean_difference": -0.16, "mean_absolute_difference_as_percent_of_the_mean_size": 5.9, "mean_absolute_difference_in_changes_between_members_as_percent_of_their_mean_size": 3.4}, "PBEsol against r²SCAN+rVV10": {"on_each_member's_sign": {"agree": 4, "disagree": 0}, "on_each_pair's_order": {"agree": 5, "disagree": 0, "too_close_to_tell": 1}, "mean_difference": 0.04, "mean_absolute_difference_as_percent_of_the_mean_size": 1.5, "mean_absolute_difference_in_changes_between_members_as_percent_of_their_mean_size": 6.8}, "LDA against r²SCAN+rVV10": {"on_each_member's_sign": {"agree": 4, "disagree": 0}, "on_each_pair's_order": {"agree": 5, "disagree": 0, "too_close_to_tell": 1}, "mean_difference": 0.0275, "mean_absolute_difference_as_percent_of_the_mean_size": 1.0, "mean_absolute_difference_in_changes_between_members_as_percent_of_their_mean_size": 4.0}, "HSE06 against r²SCAN+rVV10": {"on_each_member's_sign": {"agree": 4, "disagree": 0}, "on_each_pair's_order": {"agree": 6, "disagree": 0}, "mean_difference": -0.103, "mean_absolute_difference_as_percent_of_the_mean_size": 3.8, "mean_absolute_difference_in_changes_between_members_as_percent_of_their_mean_size": 9.1}}}, {"quantity": "the wurtzite phase's thickness coupling kt², in %", "methods_and_checks": ["DFT, for one domain at 0 K, from structures that the learned potential PET-MAD proposed. Each functional has its own relaxations. This quantity wasn't checked against measurements in GaN."], "members": [{"member": "n = 0 (Ga48N48)", "r²SCAN+rVV10": 1.6, "r²SCAN": 1.4, "PBEsol": 1.5, "LDA": 1.7, "HSE06": 1.6}, {"member": "n = 1 (Ga45Mg3N47)", "r²SCAN+rVV10": 2.1, "r²SCAN": 1.8, "PBEsol": 1.9, "LDA": 2.1, "HSE06": 2.1}, {"member": "n = 2 (Ga42Mg6N46)", "note": "Its own record lists a doubt. In PBEsol and LDA the wurtzite phase's gap is under 0.6 eV, where a functional's error in the gap can weigh heavily on the responses.", "r²SCAN+rVV10": 3.3, "r²SCAN": 3.0, "PBEsol": 3.0, "LDA": 3.2, "HSE06": 3.2}, {"member": "n = 3 (Ga39Mg9N45)", "r²SCAN+rVV10": 3.1, "r²SCAN": 2.8, "PBEsol": 2.8, "LDA": 3.1, "HSE06": 3.0}], "agreement": {"margin": 0.15, "all methods": {"on_each_member's_sign": {"agree": 4, "disagree": 0}, "on_each_pair's_order": {"agree": 5, "disagree": 0, "too_close_to_tell": 1}}, "r²SCAN against r²SCAN+rVV10": {"on_each_member's_sign": {"agree": 4, "disagree": 0}, "on_each_pair's_order": {"agree": 6, "disagree": 0}, "mean_difference": -0.275, "mean_absolute_difference_as_percent_of_the_mean_size": 10.9, "mean_absolute_difference_in_changes_between_members_as_percent_of_their_mean_size": 4.9}, "PBEsol against r²SCAN+rVV10": {"on_each_member's_sign": {"agree": 4, "disagree": 0}, "on_each_pair's_order": {"agree": 6, "disagree": 0}, "mean_difference": -0.225, "mean_absolute_difference_as_percent_of_the_mean_size": 8.9, "mean_absolute_difference_in_changes_between_members_as_percent_of_their_mean_size": 11.5}, "LDA against r²SCAN+rVV10": {"on_each_member's_sign": {"agree": 4, "disagree": 0}, "on_each_pair's_order": {"agree": 5, "disagree": 0, "too_close_to_tell": 1}, "mean_difference": 0.0, "mean_absolute_difference_as_percent_of_the_mean_size": 2.0, "mean_absolute_difference_in_changes_between_members_as_percent_of_their_mean_size": 9.8}, "HSE06 against r²SCAN+rVV10": {"on_each_member's_sign": {"agree": 4, "disagree": 0}, "on_each_pair's_order": {"agree": 6, "disagree": 0}, "mean_difference": -0.05, "mean_absolute_difference_as_percent_of_the_mean_size": 2.0, "mean_absolute_difference_in_changes_between_members_as_percent_of_their_mean_size": 6.6}}}, {"quantity": "the wurtzite phase's C33, in GPa", "methods_and_checks": ["DFT, for one domain at 0 K, from structures that the learned potential PET-MAD proposed. Each functional has its own relaxations. Against measurements, the stiffness of stress-free cells in r²SCAN+rVV10 had errors of −2 to +5% (5 values) in GaN."], "members": [{"member": "n = 0 (Ga48N48)", "r²SCAN+rVV10": 404.0, "r²SCAN": 399.0, "PBEsol": 382.0, "LDA": 409.0, "HSE06": 401.0}, {"member": "n = 1 (Ga45Mg3N47)", "r²SCAN+rVV10": 366.0, "r²SCAN": 362.0, "PBEsol": 345.0, "LDA": 369.0, "HSE06": 364.0}, {"member": "n = 2 (Ga42Mg6N46)", "note": "Its own record lists a doubt. In PBEsol and LDA the wurtzite phase's gap is under 0.6 eV, where a functional's error in the gap can weigh heavily on the responses.", "r²SCAN+rVV10": 320.0, "r²SCAN": 318.0, "PBEsol": 303.0, "LDA": 324.0, "HSE06": 321.0}, {"member": "n = 3 (Ga39Mg9N45)", "r²SCAN+rVV10": 296.0, "r²SCAN": 294.0, "PBEsol": 279.0, "LDA": 298.0, "HSE06": 297.0}], "agreement": {"margin": 1.5, "all methods": {"on_each_member's_sign": {"agree": 4, "disagree": 0}, "on_each_pair's_order": {"agree": 6, "disagree": 0}}, "r²SCAN against r²SCAN+rVV10": {"on_each_member's_sign": {"agree": 4, "disagree": 0}, "on_each_pair's_order": {"agree": 6, "disagree": 0}, "mean_difference": -3.25, "mean_absolute_difference_as_percent_of_the_mean_size": 0.9, "mean_absolute_difference_in_changes_between_members_as_percent_of_their_mean_size": 3.0}, "PBEsol against r²SCAN+rVV10": {"on_each_member's_sign": {"agree": 4, "disagree": 0}, "on_each_pair's_order": {"agree": 6, "disagree": 0}, "mean_difference": -19.2, "mean_absolute_difference_as_percent_of_the_mean_size": 5.6, "mean_absolute_difference_in_changes_between_members_as_percent_of_their_mean_size": 5.1}, "LDA against r²SCAN+rVV10": {"on_each_member's_sign": {"agree": 4, "disagree": 0}, "on_each_pair's_order": {"agree": 6, "disagree": 0}, "mean_difference": 3.5, "mean_absolute_difference_as_percent_of_the_mean_size": 1.0, "mean_absolute_difference_in_changes_between_members_as_percent_of_their_mean_size": 2.7}, "HSE06 against r²SCAN+rVV10": {"on_each_member's_sign": {"agree": 4, "disagree": 0}, "on_each_pair's_order": {"agree": 6, "disagree": 0}, "mean_difference": -0.75, "mean_absolute_difference_as_percent_of_the_mean_size": 0.5, "mean_absolute_difference_in_changes_between_members_as_percent_of_their_mean_size": 4.1}}}]}